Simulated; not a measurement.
{"formula": "Li2MgHg4Cd", "space_group": "R-3m", "property": "orbital make-up of the electronic states", "method": {"name": "r²SCAN, with Löwdin's projections of the states", "program": "our DFT code", "known_error": "In our tests on 61 crystals, our DFT code and VASP agreed within 0.05 eV on a centre and 1 point on a share nine times in ten, but another choice of orbitals often changes a share by 10 to 60% of itself, and typically moves a centre by 0.1 eV, or by 0.3 for an early metal's d and 0.7 for a metal's p."}, "notes": ["Our DFT code projects the states on free atoms' orbitals, made orthogonal by Löwdin's method, and our own script averages over energy, so counts and shares are approximate.", "A shell's centre is the mean energy of the middle 80% of its filled states, over all its element's atoms, and its marks are the means around their 10% and 90% points. Its count includes its share of the bonds, so a formally empty shell has one too.", "In our tests against measurement (in arXiv:1505.05245 and arXiv:2007.11150), r²SCAN put the d states of Zn and Cd 1.6 to 3.2 eV too high.", "Energies are from the Fermi level, and states are counted down to −17 eV. A shell may have gaps between its marks, so its centre is a mean and needn't be a level. Weight in a distant band can pull a mark far out, and the centre too.", "Densities of states are of both spins, and are converged to about 5%, except beside narrow peaks and in dips. Those at the Fermi level are averaged over about 0.1 eV, so beside a steep edge they take in its tail.", "These states are calculated without spin–orbit coupling, which would split Hg 5d."], "caution": "Some of these results are doubtful; see the notes after them.", "structure": {"cell": {"a": 4.826, "c": 23.71}, "sites": [["Li", "6c", 0, 0, 0.2483], ["Mg", "3a", 0, 0, 0], ["Hg", "6c", 0, 0, 0.1216], ["Hg", "6c", 0, 0, 0.3723], ["Cd", "3b", 0, 0, 0.5]], "relaxed_in": "r²SCAN", "starting_structure": "a calculated one from the Alexandria database"}, "values": {"filled_shells": {"Hg 5d": {"electrons_per_atom": 10.0, "centre_eV": -7.76, "lower_mark_eV": -8.3, "upper_mark_eV": -7.2}, "Cd 4d": {"electrons_per_atom": 10.0, "centre_eV": -9.5, "lower_mark_eV": -9.6, "upper_mark_eV": -8.5}}, "states_at_the_fermi_level_per_eV_per_atom": 0.25, "mean_states_per_eV_per_atom_in_ranges_from_the_fermi_level": {"−1.5 to 0 eV": 0.29, "−0.3 to 0 eV": 0.27, "0 to 0.3 eV": 0.29, "0 to 1.5 eV": 0.29}, "shares_at_the_fermi_level_percent": {"Hg 5d": 2, "the rest": 98}, "states_at_the_fermi_level_per_eV_per_atom_of_its_element": {"Hg 5d": 0.008, "Cd 4d": 0.004}}, "ground_state": {"method": "r²SCAN", "program": "our DFT code", "energy_above_hull_meV_per_atom": 3, "magnetic_order": "none"}, "notes_on_the_results": {"notes": ["Within 1.5 eV of the Fermi level the density of states, per eV and atom and averaged over about 0.1 eV, is highest (0.33) at the lower end of that range. Within 1.5 eV of the Fermi level it is lowest (0.25) at the Fermi level.", "The rest of the states lies in shells that aren't named, such as most elements' outer s, or in no orbital, as between the atoms. At the Fermi level it is so large that the named shells are a poor description. Most metals' empty p shells aren't projected on, so their neighbours' counts and shares take in part of that weight."]}, "run_times": {"this_property": ["Our DFT code, r²SCAN single point with density of states (8 atoms, 9×9×9 k-mesh, 16×16×16 k-mesh for the density of states): 30 s on 16 vCPUs (Intel Xeon)."]}}